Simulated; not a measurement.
{"formula": "Na4NpO5", "space_group": "I4/m", "property": "lattice thermal conductivity", "of": {"temperature_K": 600}, "method": {"name": "the phonons' Boltzmann equation with three-phonon, four-phonon and isotope scattering but none by spins, and wave-like tunnelling between branches, on forces from r²SCAN", "program": "The DFT code, phono3py 4.13 and FourPhonon 1.3, with our own scripts for the force constants"}, "notes": ["The conductivity is a mean over directions, for the perfect lattice as it is at 0 K, whether or not that survives to this temperature.", "The force constants were fitted to the forces in 32 randomly displaced supercells, with Born charges found by perturbation theory with PBEsol+U, on the crystal as relaxed in that, with a U of 4 eV on Np.", "The strongest bonds set the cubic forces' share, which says little of a loosely held atom.", "The carriers' medians are weighted by the heat that each mode carries, and that of the free path needn't be the product of the other two. These medians follow whichever modes still carry the heat, so more scattering can raise them.", "Branches are counted from the lowest at each wavevector.", "The phonons' mesh has 882 wavevectors, and a listed mode's share of the heat is that of all its equivalent wavevectors together. The modes nearest Γ also stand for the longer waves that the mesh misses, so their shares, and those of the lowest frequencies, depend on the mesh. The four-phonon rates are sampled at random, so the lifetime and share of a mode that is scattered mostly that way can be far off.", "Tunnelling between branches is in the conductivity, and is left out of the shares of the heat and of the medians.", "An element's sites are numbered in the order in which the structure lists them.", "The heat capacity and the diffusivity too are the vibrations' alone.", "Np is taken as one isotope, and the defects that radioactive decay leaves in a real crystal, which lower its conductivity, are left out.", "Wavevectors q are in the reciprocal axes of the conventional cell.", "The vibrations are calculated without spin–orbit coupling, which can shift them with such heavy atoms.", "We haven't tested the vibrations of any compound of Np, Pu, Am or Cm against measurement.", "The remaining notes are on the crystal's structure and ground state.", "A partly filled 5f shell has several states in r²SCAN, and a calculation can end in one that is up to 0.1 eV per atom above the lowest, with another gap and another ranking of the magnetic orders.", "The ground state's moments on neptunium are the spins alone, without the orbital moments that spin–orbit coupling brings. The real moments on neptunium, and their order, may be quite different, or they may vanish.", "r²SCAN puts the filled 5f levels of neptunium too high and the empty ones too low, so the real gap may be much wider than r²SCAN's, as it was by 1.5 to 2 eV in our tests of three dioxides.", "With spin–orbit coupling a gap in r²SCAN is usually too narrow, so it needn't be nearer the real one than the gap without.", "r²SCAN can choose the wrong magnetic order, or give one to a crystal that really has none."], "caution": "Some of these results are doubtful; see the notes after them.", "values": {"conductivity_W_per_m_K": 2.8, "conductivity_by_axis_W_per_m_K": {"a": 2.4, "b": 2.4, "c": 3.6}, "isotopically_pure_conductivity_W_per_m_K": 2.8, "conductivity_in_100_nm_grains_W_per_m_K": 2.2, "conductivity_by_axis_within_one_100_nm_grain_W_per_m_K": {"a": 1.8, "b": 1.8, "c": 2.8}, "frequency_below_which_heat_is_carried_in_100_nm_grains_cm-1": {"50%": 71, "90%": 482}, "percent_of_heat_by_the_lowest_three_branches_in_100_nm_grains": 66, "lattice_thermal_diffusivity_mm2_per_s": 0.92, "isochoric_heat_capacity_MJ_per_m3_K": 3.06, "heat_carriers": {"median_free_path_nm": 16, "median_speed_km_per_s": 2.8, "median_lifetime_ps": 5.0, "percent_of_heat_capacity_that_carries_half_the_heat": 0.63}, "frequency_below_which_heat_is_carried_cm-1": {"50%": 54, "90%": 438}, "percent_of_heat_by_frequency_cm-1": {"0 to 100": 74, "100 to 200": 5, "200 to 300": 6, "300 to 400": 3, "400 to 500": 6, "500 to 600": 3, "over 600": 3}, "percent_of_heat_by_branch": {"1": 22, "2": 38, "3": 15, "4": 1, "5": 0, "6": 0, "7 to 30": 24}, "modes_that_carry_the_most_heat": [{"branch": 2, "at": "q = (1/7, 1/7, 0)", "equivalent_wavevectors": 4, "frequency_cm-1": 26, "speed_km_per_s": 2.9, "lifetime_ps": 87, "percent_of_heat": 6.4}, {"branch": 1, "at": "q = (0, 0, 1/9)", "equivalent_wavevectors": 2, "frequency_cm-1": 24, "speed_km_per_s": 3.0, "lifetime_ps": 76, "percent_of_heat": 4.7}, {"branch": 2, "at": "q = (0, 0, 1/9)", "equivalent_wavevectors": 2, "frequency_cm-1": 24, "speed_km_per_s": 3.0, "lifetime_ps": 76, "percent_of_heat": 4.7}, {"branch": 1, "at": "q = (1/7, 0, 0)", "equivalent_wavevectors": 4, "frequency_cm-1": 19, "speed_km_per_s": 2.9, "lifetime_ps": 49, "percent_of_heat": 4.2}, {"branch": 2, "at": "q = (1/7, 0, 1/9)", "equivalent_wavevectors": 8, "frequency_cm-1": 31, "speed_km_per_s": 3.0, "lifetime_ps": 20, "percent_of_heat": 3.7}, {"branch": 3, "at": "q = (1/7, 0, 1/9)", "equivalent_wavevectors": 8, "frequency_cm-1": 53, "speed_km_per_s": 5.1, "lifetime_ps": 5.7, "percent_of_heat": 3.0}, {"branch": 2, "at": "q = (1/7, 2/7, 0)", "equivalent_wavevectors": 4, "frequency_cm-1": 41, "speed_km_per_s": 2.7, "lifetime_ps": 36, "percent_of_heat": 1.9}, {"branch": 3, "at": "q = (1/7, 1/7, 1/9)", "equivalent_wavevectors": 8, "frequency_cm-1": 59, "speed_km_per_s": 4.7, "lifetime_ps": 5.0, "percent_of_heat": 1.9}], "heat_capacity_weighted_anharmonic_linewidth_percent_of_frequency": 7.3, "that_linewidth_without_four_phonon_scattering_percent": 4.5, "cubic_forces_at_classical_thermal_displacements_percent_of_harmonic": 22, "four_phonon_percent_of_heat_carrying_phonons_scattering": 24, "tunnelling_percent_of_conductivity": 15}, "structure": {"cell": {"a": 7.466, "c": 4.615}, "sites": [["Na", "8h", 0.1973, 0.4025, 0], ["Np", "2a", 0, 0, 0], ["O", "2b", 0, 0, 0.5], ["O", "8h", 0.0783, 0.7436, 0]], "relaxed_in": "r²SCAN", "starting_structure": "a measured one from the Crystallography Open Database"}, "ground_state": {"method": "r²SCAN", "program": "dft", "energy_above_hull_meV_per_atom": 0, "magnetic_order": "antiferromagnetic"}, "notes_on_the_results": {"notes": ["The forces are those of the antiferromagnetic state that was calculated, at 0 K. Its spins then have less symmetry than the crystal, so the fit averages the force constants over their domains, and misses the harmonic forces by 0.3%. Heat that the spins carry is left out, and so is their scattering of phonons. That scattering would lower the lattice's part, above all where the spins are disordered. In our test at 300 K, MnF₂, MnO and MnTe, and NiO and Fe₂O₃ with a U, came out at 0.7 to 1.4 times their measured conductivities, but Cr₂O₃ at 3.4 times.", "The conductivity would be 39% higher without four-phonon scattering, and unchanged in the relaxation-time approximation.", "Our own correction for the longest sound waves, which phono3py's mesh samples poorly, gives 12% of the conductivity.", "The grains' walls are taken to scatter every phonon. The conductivity in grains includes 0.43 W/(m K) of tunnelling, which was calculated again with the walls' scattering added to the modes' widths. The values by axis within one grain include tunnelling.", "Tunnelling isn't calculated again for the mean values without four-phonon scattering and with one isotope of each element, but is held at 0.43 W/(m K).", "By the fitted force constants, the lowest optical mode at Γ is 118 cm⁻¹, moving the atoms mostly perpendicular to c, with 85% of its kinetic energy on Na and 12% on Np; and the lowest mode of the waves that double the cell, at q = (1/2, 1/2, 0), is 50 cm⁻¹, moving the atoms mostly perpendicular to c, with 68% of its kinetic energy on Np, 19% on O (15% on O2) and 13% on Na. A mode can be low because its atoms are heavy, so these shares needn't show which atom is held most loosely.", "At 600 K its phonons are strongly damped. Heat then also shifts their frequencies, which is left out, and can change the value by a third or more.", "A separate calculation of its harmonic spectrum, by frozen waves, found no imaginary mode at its own wavevectors.", "The remaining notes are on the crystal's structure and ground state.", "The ground state's band edges weren't searched for again with spin–orbit coupling, so its gap with that may be too wide."], "on_the_method": {"known_error": "In our test of r²SCAN near 300 K on 7 crystals with such strongly damped phonons, it was typically a factor of 1.4 from the measured value, and mostly too low. None of those was a metal or a magnet, or held hydrogen."}}, "run_times": {"this_property": ["Drawing of randomly displaced supercells: 3 s on 4 vCPUs (AMD EPYC).", "r²SCAN single point, 36 runs (spin-polarised): from 1.8 min (120 atoms, 4 k-points) to 22 min (200 atoms, 4 k-points) on 16 vCPUs (AMD EPYC), summing to 4.1 h.", "PBEsol+U single point, 2 runs (40 atoms, 3×3×3 k-mesh, spin-polarised): 26 to 34 s each on 4 vCPUs (AMD EPYC).", "PBEsol+U single point (40 atoms, 72 k-points, spin-polarised): 21 s on 16 vCPUs (AMD EPYC).", "PBEsol+U search for the lowest filling of the orbitals (40 atoms, 4 k-points, spin-polarised, light settings): 18 s on 4 vCPUs (AMD EPYC).", "PBEsol+U relaxation (40 atoms, 3×3×3 k-mesh, spin-polarised, 5 steps): 51 s on 16 vCPUs (AMD EPYC).", "PBEsol+U single point with band energies, 2 runs (40 atoms, 72 k-points, spin-polarised): 22 s (bands at 8 k-points) and 38 s (bands at 28 k-points) on 16 vCPUs (AMD EPYC).", "PBEsol+U DFPT permittivity and Born charges with their ground state (40 atoms, 3×3×3 k-mesh, spin-polarised): 7.0 min on 16 vCPUs (AMD EPYC).", "phono3py and FourPhonon, phonon Boltzmann transport with three-phonon scattering and randomly sampled four-phonon processes, after a fit of force constants to given forces (10 atoms, 882 three-phonon q-points): 2.8 min on 16 vCPUs (AMD EPYC).", "Together these used 69 vCPU-hours."]}}